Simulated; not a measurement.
{"formula": "ScInTe3", "space_group": "Cmc2_1", "property": "point defect", "of": {"defect": "Sn on In's site"}, "method": {"name": "DD-RSH-CAM supercell at one k-point, with the atoms held where r²SCAN+rVV10 left them after a search in PBEsol, and corrected for its size", "program": "VASP 6.6.1, with our DFT code for the band gap and the permittivities, and pydefect 0.10.1 for the correction", "known_error": "Seventeen donors' levels were 0.19 eV from measured ones on average, but the six deeper than 0.1 eV were 0.4 off and the worst 1.7."}, "notes": ["Charges from +1 to −1 were calculated, in a supercell of 50 atoms whose images lie 11.1 Å apart. There, at one mean-value k-point, away from Γ, VASP relaxed eleven defect structures with PBEsol, and then, with r²SCAN+rVV10, the best at each charge that the defect held. A relaxation stops, often at its first step in the second functional, once it is predicted to gain under 4 meV more in the first or 8 meV in the second, and that gain is counted. One that runs out of steps may have up to 50 meV left. The size correction (after Kumagai and Oba) uses a static permittivity of 9.3 to 18.2 by axis.", "Only the nearest neighbours are listed, so longer bonds may be left out.", "The remaining notes are on the crystal's structure and ground state.", "Without spin–orbit coupling, a narrow gap in r²SCAN+rVV10 of a compound of Sb, Te, Hg or Tl can be too wide as well as too narrow.", "With spin–orbit coupling a gap in r²SCAN+rVV10 is usually too narrow, so it needn't be nearer the real one than the gap without."], "caution": "Some of these results are doubtful; see the notes after them.", "structure": {"cell": {"a": 4.281, "b": 21.829, "c": 7.065}, "sites": [["Sc", "4a", 0, 0.1675, 0], ["In", "4a", 0, 0.3809, 0.0804], ["Te", "4a", 0, 0.0582, 0.7542], ["Te", "4a", 0, 0.2683, 0.2816], ["Te", "4a", 0, 0.3964, 0.695]], "relaxed_in": "r²SCAN+rVV10", "starting_structure": "a calculated one from the Alexandria database"}, "values": {"host_band_gap_eV": 1.33, "stable_charges": null, "transition_levels": [{"charges": "+1/-1", "above_valence_band_eV": null, "below_conduction_band_eV": null}]}, "ground_state": {"method": "r²SCAN+rVV10", "program": "our DFT code", "energy_above_hull_meV_per_atom": 18, "magnetic_order": "none"}, "notes_on_the_results": {"notes": ["VASP then ran DD-RSH-CAM on two of the defect's structures and on the perfect cell, with the atoms held. Those are the states that were stable in r²SCAN or might become so, and the hybrid hasn't tested any other charge. The valence-band top is the perfect cell's highest level, moved by r²SCAN's step from its k-point to the true top, and the gap of 1.3 eV is DD-RSH-CAM's by our DFT code. These values leave out spin–orbit coupling, which narrows the ground state's gap by 0.27 eV. DD-RSH-CAM's share of exact exchange falls from 100% at short range to 10% at long range, which is the inverse of the crystal's electronic permittivity, and is half way between at 0.4 Å.", "As the Fermi level rises through the gap, the defect's charge seems to go from +1 to −1. (+1/−1) isn't settled: at a charge of 0, the search for a trapped electron found only one that has at most a quarter of its orbital on any one atom, and whose depth this method can't give. Such a carrier can still be a small polaron that one atom shares with its neighbours. By r²SCAN or r²SCAN+rVV10, with the self-interaction taken out, most that we examined had over two thirds of their orbital on seven atoms. Whatever that state's energy, the charges +1 and −1 cross 0.75 eV above the valence-band top and 0.58 eV below the conduction-band bottom, so the donor level is at least that deep. The charge of −1 may not be stable at all, since the state at a charge of 0 may lie lower.", "Counting from the valence-band top, the study from r²SCAN+rVV10's energies, in HSE06's gap of 1.2 eV, has (+1/−1) unsettled at 0.61 eV. Not all of that study's levels are settled.", "At a charge of +1, it has 4 Te at 2.75 to 2.80 Å, where In had 4 Te at 2.74 to 2.84 Å. At a charge of −1, it has 4 Te at 2.94 to 3.13 Å, where In had 4 Te at 2.74 to 2.84 Å, and lies 0.8 Å off the site."]}, "run_times": {"this_property": ["Our DFT code, r²SCAN DFPT permittivity and Born charges with their ground state (10 atoms, 60 k-points, 630-point k-mesh for the density and further k-points of its own for the field's response): 88 s on 16 vCPUs (AMD EPYC).", "Our DFT code, RPA@r²SCAN dielectric matrix at one q-point with its ground state (10 atoms, 4 k-points, 1,377 empty bands, 150 eV screening cutoff): 44 s on 16 vCPUs (AMD EPYC).", "Our DFT code, DD-RSH-CAM single point (10 atoms, 80 k-points): 69 s on 32 vCPUs (AMD EPYC).", "Our DFT code, r²SCAN single point, 2 runs (10 atoms): 9 s (36 k-points) and 17 s (120 k-points) on 4 vCPUs (AMD EPYC 9R45).", "Our DFT code, r²SCAN single point with band energies (10 atoms, 60 k-points, bands at 103 k-points): 14 s on 16 vCPUs (AMD EPYC).", "Our DFT code, r²SCAN single point with band energies, 2 runs (10 atoms): 17 s (60 k-points, bands at 16 k-points) and 19 s (80 k-points, bands at 4 k-points) on 4 vCPUs.", "Our DFT code, HSE06 single point (10 atoms, 80 k-points): 1.8 min on 32 vCPUs (AMD EPYC).", "Our DFT code, r²SCAN DFPT Γ-point phonons, permittivity and Born charges with their ground state (10 atoms, 60 k-points, 240-point k-mesh for the density and further k-points of its own for the field's response): 16 min on 4 vCPUs (Intel Xeon Platinum 8488C).", "pydefect, finite-size charge corrections, 18 runs: 2 s each on 4 vCPUs (AMD EPYC), summing to 36 s.", "Its runs, timed or not, include those on the perfect crystal, and the semilocal search for the defect's structures."]}}